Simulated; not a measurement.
{"formula": "CuAlBr4", "space_group": "P-42c", "property": "orbital make-up of the electronic states", "method": {"name": "r²SCAN+rVV10, with Löwdin's projections of the states", "program": "our DFT code", "known_error": "In our tests on 61 crystals, our DFT code and VASP agreed within 0.05 eV on a centre and 1 point on a share nine times in ten, but another choice of orbitals often changes a share by 10 to 60% of itself, and typically moves a centre by 0.1 eV, or by 0.3 for an early metal's d and 0.7 for a metal's p."}, "notes": ["Our DFT code projects the states on free atoms' orbitals, made orthogonal by Löwdin's method, and our own script averages over energy, so counts and shares are approximate.", "A shell's centre is the mean energy of the middle 80% of its filled states, over all its element's atoms, and its marks are the means around their 10% and 90% points. Its count includes its share of the bonds, so a formally empty shell has one too.", "Energies are from the valence-band top, and states are counted down to −12 eV, or −17 for Al 3p and Br 4p. A shell may have gaps between its marks, so its centre is a mean and needn't be a level. Weight in a distant band can pull a mark far out, and the centre too.", "The shares of the highest filled and the lowest empty state are means over any states that are degenerate with them. Those within 0.3 eV can differ, since a flatter band nearby can outweigh that state.", "These states are calculated without spin–orbit coupling, which would split Br 4p.", "The remaining notes are on the crystal's structure and ground state.", "r²SCAN+rVV10 puts Cu's and Ag's filled d levels too high, so such a compound's gap is typically 1 to 2 eV too narrow, and can close."], "caution": "Some of these results are doubtful; see the notes after them.", "values": {"filled_shells": {"Cu 3d": {"electrons_per_atom": 9.9, "centre_eV": -0.56, "lower_mark_eV": -2.6, "upper_mark_eV": -0.2}, "Al 3p": {"electrons_per_atom": 1.6, "centre_eV": null, "lower_mark_eV": null, "upper_mark_eV": -3.2}, "Br 4p": {"electrons_per_atom": 5.4, "centre_eV": -3.48, "lower_mark_eV": -5.3, "upper_mark_eV": -1.8}}, "shares_within_0.3_eV_of_the_valence_band_top_percent": {"Cu 3d": 78, "Br 4p": 20, "Al 3p": 1, "the rest": 2}, "shares_within_0.3_eV_of_the_conduction_band_bottom_percent": {"Br 4p": 17, "Al 3p": 1, "the rest": 82}, "shares_of_the_highest_filled_state_percent": {"Cu 3d": 73, "Br 4p": 26, "the rest": 1}, "shares_of_the_lowest_empty_state_percent": {"Br 4p": 15, "the rest": 85}}, "structure": {"cell": {"a": 5.617, "c": 10.573}, "sites": [["Cu", "2e", 0, 0, 0], ["Al", "2b", 0.5, 0, 0.25], ["Br", "8n", 0.2479, 0.265, 0.6267]], "relaxed_in": "r²SCAN+rVV10", "starting_structure": "a measured one from the Crystallography Open Database"}, "ground_state": {"method": "r²SCAN+rVV10", "program": "our DFT code", "energy_above_hull_meV_per_atom": 0, "magnetic_order": "none"}, "notes_on_the_results": {"notes": ["Part of Al 3p lies far down, among the s bands, which pull its lower mark down to −15.7 eV, and can pull its centre too, which comes out at −8.15 eV, so neither is given as a value.", "The rest of the states lies in shells that aren't named, such as most elements' outer s, or in no orbital, as between the atoms. At the conduction-band bottom it is so large that the named shells are a poor description. Most metals' empty p shells aren't projected on, so their neighbours' counts and shares take in part of that weight."]}, "run_times": {"this_property": ["Our DFT code, r²SCAN+rVV10 single point with density of states (12 atoms, 75 k-points, 600-point k-mesh for the density of states): 24 s on 16 vCPUs (AMD EPYC)."]}}